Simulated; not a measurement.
{"formula": "Nb2Mn3Ir", "space_group": "P6_3/mmc", "property": "electric field gradients and quadrupole couplings", "method": {"name": "r²SCAN", "program": "dft", "known_error": "These runs use the DFT code's usual PAW data, as the ground state did."}, "notes": ["The gradients are for atoms at rest. Vzz is the tensor's principal value of largest size. A coupling is the size of eQVzz/h, for the isotope's tabulated quadrupole moment Q (Stone, IAEA, INDC(NDS)-0833, 2021).", "Spin–orbit coupling is left out, which can move the gradients at and beside Ir. In our tests it moved some heavy elements' by next to nothing, and Bi's in Bi₂Se₃ by over half.", "The remaining notes are on the crystal's structure and ground state.", "r²SCAN can give a metal moments that are too large, or that the real one lacks, and can choose the wrong order.", "r²SCAN's large moments on Mn made several metals' volumes over 5% too large in our tests."], "caution": "Some of these results are doubtful; see the notes after them.", "structure": {"cell": {"a": 4.997, "c": 8.251}, "sites": [["Nb", "4f", "1/3", "2/3", 0.0648], ["Mn", "6h", 0.8286, 0.6572, 0.25], ["Ir", "2a", 0, 0, 0]], "relaxed_in": "r²SCAN", "starting_structure": "a calculated one, made by putting other elements into a structure from the Materials Project or the Crystallography Open Database and relaxing it with the learned potential PET-OMat"}, "values": {"sites": {"Nb": {"Vzz_1e21_V_per_m2": 1.91, "asymmetry": 0.7, "isotope": "93Nb", "quadrupole_coupling_size_MHz": 14.8, "highest_NQR_line_MHz": 2.37}, "Mn": {"Vzz_1e21_V_per_m2": 2.73, "asymmetry": 0.12, "isotope": "55Mn", "quadrupole_coupling_size_MHz": 21.8, "highest_NQR_line_MHz": 6.51}, "Ir": {"Vzz_1e21_V_per_m2": -6.62, "asymmetry": 0.07, "Vzz_axis": "at 61° to its shortest bond (to Mn)", "isotope": "191Ir", "quadrupole_coupling_size_MHz": 131, "highest_NQR_line_MHz": 65.4}}}, "ground_state": {"method": "r²SCAN", "program": "dft", "energy_above_hull_meV_per_atom": 5, "magnetic_order": "antiferromagnetic"}, "notes_on_the_results": {"notes": ["Among the atoms of Ir, Vzz lies along 2 different directions.", "By Löwdin's projections in the DFT code, Ir's d orbitals hold 7.95 electrons, and dxy + dx²−y² − (dxz + dyz)/2 − dz² is +0.01, with z along the axis of Vzz. These counts move charge from anions to cations, so they compare only between sites with like neighbours, and to about 0.03 electron. A positive imbalance makes Vzz more positive, but uneven p orbitals, which aren't counted, often outweigh it.", "The gradient at Ir is less sure than the known error says.", "At Nb and Mn, a coarser mesh of k-points may change the gradient by up to a quarter, or by 0.04 × 10²¹ V/m² where it is small.", "The gradients are those of the magnetic state, whose order, uneven filling of the orbitals or slight distortion can give a site a gradient or an asymmetry that the structure's symmetry forbids. Where it makes a site's atoms differ, the largest is given. Vzz runs from +1.21 to +2.73 at Mn. An NQR line leaves out the hyperfine field of that order, which would split it.", "The remaining notes are on the crystal's structure and ground state.", "In its magnetic order, a distortion strains the crystal by up to 1.4% and shifts atoms by up to 0.09 Å, which is averaged out in the structure that is given."]}, "run_times": {"this_property": ["r²SCAN single point with electric field gradients (24 atoms, 560 k-points, spin-polarised): 8.1 min on 16 vCPUs (Intel Xeon).", "r²SCAN single point with electric field gradients on a coarser k-mesh as a check (24 atoms, 250 k-points, spin-polarised): 46 s on 16 vCPUs (Intel Xeon).", "r²SCAN single point (24 atoms, 250 k-points, spin-polarised): 1.7 min on 16 vCPUs (AMD EPYC).", "Together these used 2.8 vCPU-hours."]}}